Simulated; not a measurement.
{"formula": "NbS", "space_group": "Cm", "property": "electric field gradients and quadrupole couplings", "method": {"name": "r²SCAN", "program": "dft", "known_error": "In our tests on 74 crystals, 83 quadrupole couplings of various elements lay typically 10% from the measured ones, and within 25% four times in five, though small ones can be far off."}, "notes": ["The gradients are for atoms at rest. Vzz is the tensor's principal value of largest size. A coupling is the size of eQVzz/h, for the isotope's tabulated quadrupole moment Q (Stone, IAEA, INDC(NDS)-0833, 2021). A site's number counts its element's sites in the structure's order."], "caution": "Some of these results are doubtful; see the notes after them.", "structure": {"cell": {"a": 8.633, "b": 3.26, "c": 4.904, "beta": 104.12}, "sites": [["Nb", "2a", 0, 0, 0], ["Nb", "2a", 0.3593, 0, 0.4496], ["S", "2a", 0.0802, 0, 0.5444], ["S", "2a", 0.7318, 0, 0.0793]], "relaxed_in": "r²SCAN", "starting_structure": "a calculated one from the Alexandria database"}, "values": {"sites": {"Nb1": {"Vzz_1e21_V_per_m2": -4.13, "asymmetry": 0.67, "Vzz_axis": "towards a neighbouring S", "isotope": "93Nb", "quadrupole_coupling_size_MHz": 31.9, "highest_NQR_line_MHz": 5.12}, "Nb2": {"Vzz_1e21_V_per_m2": -2.98, "asymmetry": 0.27, "Vzz_axis": "at 73° to its shortest bond (to S)", "isotope": "93Nb", "quadrupole_coupling_size_MHz": 23.1, "highest_NQR_line_MHz": 3.82}, "S1": {"Vzz_1e21_V_per_m2": 2.21, "asymmetry": 0.92, "isotope": "33S", "quadrupole_coupling_size_MHz": 3.7, "highest_NQR_line_MHz": 2.09}, "S2": {"Vzz_1e21_V_per_m2": -2.9, "asymmetry": 0.1, "isotope": "33S", "quadrupole_coupling_size_MHz": 4.87, "highest_NQR_line_MHz": 2.44}}}, "ground_state": {"method": "r²SCAN", "program": "dft", "energy_above_hull_meV_per_atom": 92, "magnetic_order": "none"}, "notes_on_the_results": {"notes": ["By Löwdin's projections, Nb1's d orbitals hold 4.28 electrons, and dxy + dx²−y² − (dxz + dyz)/2 − dz² is −0.03, with z along the axis of Vzz; Nb2's d orbitals hold 4.28 electrons, and dxy + dx²−y² − (dxz + dyz)/2 − dz² is −0.18, with z along the axis of Vzz. These counts move charge from anions to cations, so they compare only between sites with like neighbours, and to about 0.03 electron. A positive imbalance makes Vzz more positive, but uneven p orbitals, which aren't counted, often outweigh it.", "At S1 and S2, a coarser mesh of k-points may change the gradient by up to a quarter, or by 0.04 × 10²¹ V/m² where it is small.", "Where the asymmetry is near 1, Vzz's sign and axis say little.", "The remaining notes are on the crystal's structure and ground state.", "Another structure of this formula, a measured one (COD 1539266) in space group P6_3/mmc, lies 13 meV per atom below the crystal."]}, "run_times": {"this_property": ["r²SCAN single point with electric field gradients, 2 runs (4 atoms): 34 s (6,480 k-points) and 46 s (17,640 k-points) on 16 vCPUs.", "r²SCAN single point (4 atoms, 3,240 k-points): 18 s on 16 vCPUs (AMD EPYC).", "Together these used 26 vCPU-minutes."]}}